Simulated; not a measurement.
{"formula": "Y6MnAl2", "space_group": "P-62m", "property": "Bader charges", "method": {"name": "r²SCAN, with Bader's analysis of the density", "program": "our DFT code", "known_error": "In our tests on over 100 crystals, our DFT code's and VASP's mean charges of an element differed by 0.01 e in the median, and by about 0.3 e at most, in perchlorates, where our DFT code's match a calculation with all the electrons."}, "notes": ["Sites are numbered by element in the order of the structure's list, and are given only where an element's atoms differ by 0.05 e or more.", "A Bader charge is not an oxidation state: in a salt it's usually smaller, and in an alloy it also counts how the atoms share the space.", "Our own script averages the atoms' charges, and gives any maximum of the density on a bond between two like atoms of a non-metal or metalloid to those atoms.", "Electrons between the atoms, as in an electride, count as an atom's unless the density has a maximum there.", "The remaining notes are on the crystal's structure and ground state.", "r²SCAN can give a metal moments that are too large, or that the real one lacks, and can choose the wrong order."], "structure": {"cell": {"a": 8.586, "c": 3.896}, "sites": [["Y", "3f", 0.4009, 0, 0], ["Y", "3g", 0.7421, 0, 0.5], ["Mn", "1a", 0, 0, 0], ["Al", "2d", "1/3", "2/3", 0.5]], "relaxed_in": "r²SCAN", "starting_structure": "a calculated one from the Alexandria database"}, "values": {"mean_charges_e": {"Y": 1.19, "Mn": -2.66, "Al": -2.22}, "charges_of_unlike_sites_e": {"Y1": 1.28, "Y2": 1.09}, "mean_basin_volumes_Å3": {"Y": 21.3, "Mn": 39.4, "Al": 40.7}}, "ground_state": {"method": "r²SCAN", "program": "our DFT code", "energy_above_hull_meV_per_atom": 38, "magnetic_order": "ferrimagnetic"}, "run_times": {"this_property": ["Our DFT code, r²SCAN single point with Bader charges (9 atoms, 468 k-points, spin-polarised): 92 s on 4 vCPUs (AMD EPYC)."]}}